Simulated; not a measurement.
{"formula": "CaZrO3", "space_group": "Pnma", "property": "pair of antisites", "of": {"defect": "Ca and Zr on each other's sites", "charge": 0}, "method": {"name": "r²SCAN supercell, relaxed in a fixed cell", "program": "dft", "known_error": "It wasn't checked against measurement; in seven tests a larger cell changed it by up to 0.34 eV, and may change it by more where the two atoms aren't neighbours or leave their sites."}, "notes": ["Two nearby atoms of unlike elements, from among Ca and Zr, were exchanged in a supercell of 80 atoms that repeats every 11.2 Å, and all atoms were relaxed in the fixed cell.", "Only the neutral defect was calculated, though in a crystal with a gap a charged one may cost less.", "The remaining notes are on the crystal's structure and ground state.", "The gap in r²SCAN is typically 20 to 30% too narrow, by our tests."], "caution": "The crystal's structure or ground state is in some doubt; see the notes after the results.", "structure": {"cell": {"a": 5.77, "b": 8.013, "c": 5.579}, "sites": [["Ca", "4c", 0.0516, 0.25, 0.4861], ["Zr", "4a", 0, 0, 0], ["O", "4c", 0.4583, 0.25, 0.6079], ["O", "8d", 0.2002, 0.5573, 0.6976]], "relaxed_in": "r²SCAN", "starting_structure": "a measured one from the Crystallography Open Database"}, "values": {"energy_to_exchange_two_nearby_atoms_eV": 1.96}, "ground_state": {"method": "r²SCAN", "program": "dft", "energy_above_hull_meV_per_atom": 0, "magnetic_order": "none"}, "notes_on_the_results": {"notes": ["The cheapest pair is Ca–Zr (3.38 Å), whose exchange takes 1.96 eV.", "The mean distance to the atoms that were nearest to each site goes from 2.37 to 2.15 Å with Zr on Ca's site and from 2.10 to 2.27 Å with Ca on Zr's site. The distances that shorten by 0.4 Å or more, to under 3.6 Å, are 1 O–Zr from 2.65 to 2.18 Å, 1 O–O from 3.75 to 3.11 Å and 1 O–O from 3.75 to 3.28 Å.", "The crystal's gap in r²SCAN is 4.58 eV, and the swap leaves no level deep in it, and no free electrons or holes.", "A learned potential (PET-OMat) gave DFT its first guesses, and found no other low minimum by pushing the atoms around this pair, leaving aside any in which it goes back. Also relaxed: Ca–Zr (3.27 Å), 0.01 eV higher; Ca–Zr (3.51 Å), 0.08 eV higher; Ca–Zr (3.76 Å), 0.17 eV higher.", "The remaining notes are on the crystal's structure and ground state.", "Learned potentials relaxed some other structures of this formula and put them higher, and DFT didn't calculate them, so one may still be lower."]}, "run_times": {"this_property": ["The learned potential PET-OMat, relaxations of a supercell with an antisite pair (80 atoms, 4 defect positions): 41 s on 16 vCPUs (Intel Xeon).", "r²SCAN relaxation in a fixed cell, 5 runs (80 atoms, 8 k-points): from 1.8 min to 7.7 min (both of those: 6 steps) on 16 vCPUs, summing to 25 min.", "r²SCAN single point, 11 runs (80 atoms): from 80 s (16 k-points) to 3.8 min (8 k-points, spin-polarised) on 16 vCPUs, summing to 26 min.", "r²SCAN single point, 2 runs (20 atoms): 5 s (32 k-points) and 7 s (64 k-points) on 4 vCPUs (AMD EPYC).", "Together these used 14 vCPU-hours.", "Its runs, timed or not, include those on the perfect crystal."]}}